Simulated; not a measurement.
{"film": "amorphous In–Ga oxide (In:Ga = 3:1)", "defect": "one H in an oxygen vacancy", "series": "Single H atoms in oxygen vacancies in amorphous In–Ga oxide (In:Ga = 3:1), from site to site", "method": "Plane-wave PAW DFT in our DFT code, at the one k-point (¼, ¼, ¼) and at the film's own fixed lattice. r²SCAN found the structures, with the middle of a smooth cutoff at 330 eV in the searches and then at 540 eV. HSE06, DD-PBE0 and HISS are single points at those structures, at 510 eV. DD-PBE0 has 1/ε∞ = 0.255 of exact exchange, by the film's calculated ε∞, and HISS is a double range-separated hybrid. An even number of electrons was relaxed without spin, and then tested for a lower magnetic state in r²SCAN, but in the hybrids only at saddles with a narrow gap. \"HSE06, relaxed\" is no single point, but has each structure converged again in HSE06. At each charge DFT relaxed starting structures about the site, and for a full shell that stayed there a learned potential proposed more. The lowest form at the site was taken, which needn't be the lowest in the cell. Where hops were searched, it then settled, step by step, into any lower minimum that it reaches with its electrons kept, either over less than 0.2 eV or, if that minimum is no hop away, by a way no higher than its lowest hop. Values are for the settled form unless they say otherwise. Only forms with the H on metal were searched, and a hydroxyl beside trapped electrons may lie lower. Further electrons count as the defect's if a metal within 4.2 Å of the H has a good share of them, so their trap may be a new bond beside it. Some starts at −1 moved metals or an O by 1 to 3 Å to make room for one, and how fast such a form arises is unknown. The learned potential followed up only the first round of those starts, and only where that gave a new or lower form. A formation energy has the Fermi level at the conduction edge, counts O from ½O₂ and H from ½H₂ at rest, and has Kumagai and Oba's correction for a charge's images. A level (q/q′) is the Fermi level at which those charges tie. Levels are counted from the same method's conduction edge in the perfect cell, with its atoms at rest, so a negative one is in the gap and a positive one in the band. That edge is at Γ, from a 2×2×2 mesh. Electrons that spread over more than a quarter of the atoms are the band's, and give no value. Atoms' shares and charges, lengths and harmonic wavenumbers are r²SCAN's. A free energy adds the ideal gas and three modes for each atom that comes or goes, and no other change in the film's vibrations or edges. To see whether the glass itself had relaxed, each full shell's form was undone, with any missing O put back in the best of up to 25 holes. A form one hop away wasn't, and may include such a gain. It's the end of one of the lowest few hops, and others may end lower. In, Ga and Zn count as bonded to O within 2.65, 2.35 and 2.5 Å, and to H within 2.45, 2.2 and 2.25. A bond to O is broken or made if it passes that by 0.15 Å on both sides. Coordinates are in Å from the O, the vacant site, the H or the middle of two H.", "film's_making": "The film is modelled by 8 cubic, periodic and stoichiometric cells of 180 atoms, with no surface and no hydrogen of their own. A learned potential cooled each from a melt, at 10 K/ps from 1,900 to 700 K, at no pressure. r²SCAN relaxed the cells to zero pressure, though a cube keeps a shear stress of about 1 GPa, and aged them: it put a vacancy (neutral, and +2) or a proton at each O, or a hydride beside each metal atom, relaxed, undid that and relaxed again, and kept any form that was over 0.04 eV lower with no O–O or metal–metal bond. A wider search can still find lower ones. A sputtered or ALD film isn't made so, and its structure may differ.", "known_errors": "At 34 sites r²SCAN's search was repeated with twice the effort and another seed. Of their 60 forms, 49 kept their energy within 0.05 eV. Seven came out lower, by up to 0.4 eV (about 30% of r²SCAN's gap), and four higher, by up to 0.75. Forms in five compositions were relaxed again in cells eight times as large, in r²SCAN at the lower cutoff and with no new search. Some bare vacancies then gave their electrons to the band, and fell by 0.4 to 1.5 eV (30% of r²SCAN's gap or more), so the small cell can hold forms that a film wouldn't. They were all three neutral ones whose filled level lay within 0.3 eV of the conduction edge, three of 13 from there to 0.7, and seven of nine at +1 within 0.6, but none of 13 deeper forms. With electrons kept at the defect, 39 levels moved by 0.05 eV (root mean square; 4% of that gap), and 81 formation energies by 0.06, but 20 others, in which more than five atoms move over 0.5 Å, by 0.18 (15%). At the same structures, 16 r²SCAN levels differed in VASP by 0.04 eV, and 40 formation energies by 0.07 (root mean squares; 3 and 5% of the gap). From each method's conduction edge, 29 levels lay on average 0.57 eV higher in r²SCAN than in the RPA with G₀W₀'s edge, and 0.40 higher in HSE06 (19 and 14% of G₀W₀'s gap). DD-PBE0's and HISS's differed from the RPA's by 2 and 5% of it (root mean squares), though their gaps are 17% wider. Those tests were made before starts that rearrange the film were added at −1. With about twice the starts, that form's energy then stayed within 0.05 eV at 11 of 16 sites, fell at two, by up to 0.7 eV (about half of r²SCAN's gap), and rose at three, by up to 0.5. In cells eight times as large, 20 forms with two electrons trapped beside one H were relaxed again too. Five of the nine whose filled level lay over r²SCAN's conduction edge or within 0.3 eV of it gave them to the band, but none of 11 deeper ones. With their electrons kept, their levels moved by 0.05 eV (root mean square; 3% of r²SCAN's gap). ", "lab_check": "We found no measured thermodynamic level or formation energy of this defect in an amorphous film, so those and their trends with composition are unchecked. In crystalline ZnO, r²SCAN makes H on an O site a shallow donor, as is observed. Five of hydrogen's harmonic wavenumbers in crystalline ZnO and In₂O₃ were 5.3% from measured ones in r²SCAN (root mean square, with the stretches' anharmonicity taken out), which just misses our bar of 5%. This defect's two were 8% low and 5% high. HSE06's gap of amorphous InGaZnO₄ is 21% under measured ones, and DD-PBE0's and HISS's are 8 to 9% over.", "cell": {"atoms": "In54 Ga18 O108", "side_Å": 13.28, "film's_density_g/cm³": 6.51}, "site": "cell 6, site 129 (In4), an O that was chosen at random, apart from its cell's others", "that_O_in_the_perfect_film": {"its_metals_(and_how_many_O_each_has)": "In at 2.08 Å (5 O), In at 2.14 Å (6 O), In at 2.28 Å (7 O), In at 2.36 Å (6 O)", "Bader_charge_e": -1.29, "electron's_potential_energy_over_the_mean_at_O_eV": 0.01, "atoms_within_3.5_Å_xyz": "O 0.00 0.00 0.00; In -0.95 -1.80 0.39; In 1.84 0.38 1.03; In -1.54 1.37 0.98; In -0.31 0.79 -2.20; O 0.53 2.15 1.50; O -1.15 2.32 -1.00; O -2.38 -0.68 1.38; O -2.14 -0.34 -2.01; O 1.51 1.86 -1.73; O 2.74 -1.18 -0.21; O 0.51 -3.11 -0.40; O 0.31 -1.17 -3.02; O 1.67 -1.78 2.26; In 0.76 3.23 -0.41; In 1.81 -2.27 -1.91"}, "cell's_gap_eV": {"r²SCAN": 1.39, "HSE06": 2.37, "DD-PBE0": 3.1, "HISS": 3.29, "HSE06, relaxed": 2.41}, "calculated_static_permittivity_in_the_correction": 15.0, "charges": [{"charge": "+1", "starting_structures": "28", "hydrogen_is": "H on metal", "hydrogen": [{"nearest_O_Å": 2.601, "its_metals": "In at 1.88 Å (4 O), In at 2.07 Å (5 O)", "Bader_charge_e": -0.48}], "from_the_chosen_site_Å": 0.33, "film's_change": {"furthest_move": "O by 0.39 Å"}, "atoms_within_3.5_Å_xyz": "H 0.00 0.00 0.00; In -1.08 -1.53 0.14; In 1.76 0.56 0.95; In -1.80 1.66 0.87; O 0.33 2.23 1.29; O 2.56 -0.91 -0.44; O -2.49 -0.39 1.12; In -0.46 1.11 -2.59; O 1.53 -1.51 2.00; O -1.28 2.41 -1.13; O 0.37 -2.87 -0.63; O 1.35 1.95 -1.84; O -2.18 -0.13 -2.11; O 0.16 -0.93 -3.24; In 1.68 -2.05 -2.14; O -0.95 -2.76 1.89; In 0.60 3.39 -0.58", "H's_wavenumbers_cm⁻¹": [1356, 806, 641], "formation_energy_eV": {"r²SCAN": 2.9, "HSE06": 2.86, "DD-PBE0": 3.19, "HISS": 3.51, "HSE06, relaxed": 2.88}, "of_which_the_images'_correction_in_r²SCAN_eV": 0.09, "to_add_for_a_free_energy_eV": {"for its O, against 0.2 bar of O₂": {"100 °C": -0.39}, "for its H, against 0.05 bar of H₂": {"100 °C": 0.29}, "note": "Those two gases can't be in equilibrium together. In H₂, water sets a far lower potential for O, which wasn't calculated."}}, {"charge": "0", "starting_structures": "10, of which 9 gave electrons to the conduction band and 1 trapped their charge elsewhere in the film", "no_form": "r²SCAN found none here, and the hybrids weren't tried."}, {"charge": "−1", "starting_structures": "101, of which 80 gave electrons to the conduction band and 7 trapped their charge elsewhere in the film", "hydrogen_is": "H on metal", "hydrogen": [{"nearest_O_Å": 2.537, "its_metals": "In at 1.91 Å (4 O), In at 1.95 Å (5 O), In at 2.35 Å (6 O)", "Bader_charge_e": -0.48}], "trapped_electrons": {"of_the_highest_filled_level": "In with 4 O has 26% (and gains 0.72 e), In with 6 O has 12% (and gains 0.32 e)", "closest_of_those_metals": "In–In at 3.01 Å, against 3.72 in the perfect film"}, "from_the_chosen_site_Å": 0.77, "film's_change": {"furthest_move": "O by 1.40 Å", "move_over_0.5_Å": "2 O and 1 In", "bonds_broken": "4 In–O and 2 Ga–O", "bonds_made": "4 In–O"}, "atoms_within_3.5_Å_xyz": "H 0.00 0.00 0.00; In -1.00 -1.58 -0.35; In 1.79 0.76 0.22; In -1.62 1.68 0.26; O 0.44 2.43 0.59; O -2.44 -0.42 0.59; O 1.36 0.77 -2.12; O 1.57 -1.71 1.64; O 0.60 -2.55 -1.27; O 2.84 -0.94 -0.64; O -1.17 2.45 -1.76; O -0.93 -2.87 1.34; In 1.71 -1.31 -2.54; O -2.13 -0.20 -2.61; O -0.45 -0.65 3.30; In -0.45 1.07 -3.19", "H's_wavenumbers_cm⁻¹": [1483, 848, 549], "trapped_electrons'_Kohn–Sham_level_eV": {"r²SCAN": -0.25, "HSE06": -0.75, "DD-PBE0": -1.44, "HISS": -1.24, "HSE06, relaxed": -0.85}, "formation_energy_eV": {"r²SCAN": 4.9, "HSE06": 4.56, "DD-PBE0": 4.26, "HISS": 4.62, "HSE06, relaxed": 4.52}, "of_which_the_images'_correction_in_r²SCAN_eV": 0.04, "to_add_for_a_free_energy_eV": {"for its O, against 0.2 bar of O₂": {"100 °C": -0.39}, "for its H, against 0.05 bar of H₂": {"100 °C": 0.29}, "note": "Those two gases can't be in equilibrium together. In H₂, water sets a far lower potential for O, which wasn't calculated."}}], "level_(+1/−1)_from_the_conduction_edge_eV": {"r²SCAN": 1.0, "HSE06": 0.85, "DD-PBE0": 0.54, "HISS": 0.55, "HSE06, relaxed": 0.82}, "stable_charge_at_the_conduction_edge,_before_any_hop": {"r²SCAN": "+1", "HSE06": "+1", "DD-PBE0": "+1", "HISS": "+1", "HSE06, relaxed": "+1"}, "those_methods_agree_on_it": true, "formation_energy_of_this_site's_vacancy_with_no_H,_before_any_settling_elsewhere,_by_charge_eV": {"+2": {"r²SCAN": 3.12, "HSE06": 3.19, "DD-PBE0": 3.86, "HISS": 4.26, "HSE06, relaxed": 3.23}, "0": {"r²SCAN": 3.63, "HSE06": 3.4, "DD-PBE0": 3.45, "HISS": 3.93, "HSE06, relaxed": 3.34}}, "energy_of_filling_it_from_H₂,_for_each_H,_with_electrons_at_the_conduction_edge_eV": {"from charge 0 to +1": {"r²SCAN": -0.73, "HSE06": -0.54, "DD-PBE0": -0.25, "HISS": -0.42, "HSE06, relaxed": -0.46}, "from charge +2 to +1": {"r²SCAN": -0.22, "HSE06": -0.33, "DD-PBE0": -0.66, "HISS": -0.74, "HSE06, relaxed": -0.34}}, "notes": ["At charge −1, in r²SCAN, the highest filled level lies over the conduction edge or within 0.3 eV of it, so in a larger cell the band may take its electrons."], "note_on_the_runs": "A run of rough relaxations has up to four, with the time of all and the steps of the longest.", "run_times": ["rough r²SCAN relaxations of a search, in our DFT code, 14 runs (180 atoms): 71 to 478 s each on 8 vCPUs (AMD EPYC, Intel Xeon).", "relaxations with a learned potential, and not DFT (180 atoms): 7 s on one shared H100.", "rough r²SCAN relaxations of a search, in our DFT code, 35 runs (180 atoms): 156 to 1,470 s each on 4 vCPUs (AMD EPYC, AMD EPYC 9755, Intel Xeon).", "r²SCAN relaxation and single point, in our DFT code, 4 runs (180 atoms): 277 to 521 s each on 8 vCPUs (AMD EPYC, AMD EPYC 9755).", "single points in HSE06, DD-PBE0, HISS, with the search for lower states, in our DFT code, 2 runs (180 atoms): 37 to 41 s each on one H200.", "HSE06 relaxation and single point, in our DFT code, 2 runs (180 atoms): 20 to 21 s each on one H200.", "r²SCAN force constants by finite differences, in our DFT code, 3 runs (180 atoms): 265 to 390 s each on 8 vCPUs (AMD EPYC, AMD EPYC 9755).", "single points in HSE06, DD-PBE0, HISS, with the search for lower states, in our DFT code (180 atoms): 58 s on one H100.", "HSE06 relaxation and single point, in our DFT code (180 atoms): 36 s on one H100.", "the molecule O₂ in each method, in our DFT code (2 atoms): 43 s on one H200.", "the molecule H₂ in each method, in our DFT code (2 atoms): 44 s on one H200.", "single points in r²SCAN, HSE06, DD-PBE0, HISS, with the search for lower states, in our DFT code (180 atoms): 144 s on one H200.", "single points in HSE06, with the search for lower states, in our DFT code (180 atoms): 40 s on one H200."]}